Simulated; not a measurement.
{"formula": "MgGeP2", "space_group": "I-42d", "property": "point defect", "of": {"defect": "Mg vacancy"}, "method": {"name": "r²SCAN supercell at one k-point, searched from several starting structures in PBEsol, corrected for its size, and set against HSE06's band edges", "program": "VASP 6.6.1, with our DFT code for the band edges and the permittivity, and pydefect 0.10.1 for the correction", "known_error": "This sort of defect wasn't checked systematically, but donors' levels deeper than 0.1 eV were 0.4 eV from measured ones on average, and anion vacancies' 0.6 eV, and localised holes were up to 0.8 eV too deep; formation energies were 0.5 eV off for Schottky and Frenkel pairs, nearly all in halides, and a like calculation of neutral oxygen vacancies was 0.8 eV off."}, "notes": ["Charges from +4 to −2 were calculated, in a supercell of 48 atoms whose images lie 10.5 Å apart. There, at one mean-value k-point, away from Γ, VASP relaxed 42 defect structures with PBEsol, and then, with r²SCAN, the best at each charge that the defect held. A relaxation stops, often at its first step in the second functional, once it is predicted to gain under 4 meV more in the first or 8 meV in the second, and that gain is counted. One that runs out of steps may have up to 50 meV left. The size correction (after Kumagai and Oba) uses a static permittivity of 10.4 to 11.0 by axis.", "The remaining notes are on the crystal's structure and ground state.", "The gap in r²SCAN is typically 20 to 30% too narrow, by our tests."], "caution": "Some of these results are doubtful; see the notes after them.", "structure": {"cell": {"a": 5.765, "c": 10.616}, "sites": [["Mg", "4a", 0, 0, 0], ["Ge", "4b", 0, 0, 0.5], ["P", "8d", 0.2804, 0.25, 0.125]], "relaxed_in": "r²SCAN", "starting_structure": "a calculated one from the Materials Project"}, "values": {"host_band_gap_eV": 2.11, "stable_charges": null, "transition_levels": [{"charges": "+4/+3", "above_valence_band_eV": 0.01, "below_conduction_band_eV": 2.1}, {"charges": "+3/+2", "above_valence_band_eV": 0.06, "below_conduction_band_eV": 2.05}, {"charges": "+2/+1", "above_valence_band_eV": null, "below_conduction_band_eV": null}, {"charges": "+1/0", "above_valence_band_eV": null, "below_conduction_band_eV": null}, {"charges": "0/-1", "above_valence_band_eV": null, "below_conduction_band_eV": null}, {"charges": "-1/-2", "above_valence_band_eV": 0.96, "below_conduction_band_eV": 1.14, "kind": "hole localised at the defect"}], "formation_energy_with_fermi_level_at_valence_band_top_eV": {"+4": 1.7, "+3": 1.71, "+2": 1.77, "+1": null, "0": null, "-1": 3.53, "-2": 4.5}, "formation_energy_with_fermi_level_in_mid_gap_eV": null, "growth_for_these_energies": {"favours_the_defect": "most", "chemical_potentials_from_elements_at_0_K_eV": {"Mg": -1.25}, "in_equilibrium_with": ["solid Mg₃P₂ from the Materials Project", "solid MgP₄ from the Materials Project"]}, "unpaired_electrons": {"+4": 0, "+3": 1, "+2": 0, "+1": 1, "0": 0, "-1": 1, "-2": 0}}, "ground_state": {"method": "r²SCAN", "program": "our DFT code", "energy_above_hull_meV_per_atom": 4, "magnetic_order": "none"}, "notes_on_the_results": {"notes": ["Aligned by the mean electrostatic potential, HSE06's valence-band top lies 0.28 eV below r²SCAN's, and its conduction-band bottom 0.09 eV above r²SCAN's, whose gap is 1.74 eV with the supercell's settings. Unless it is said below, a deep level stays put while those edges move, so its depth changes by that edge's shift.", "The charges' crossing (+1/−2) lies 0.72 eV above the valence-band top. At the level (−1/−2) the hole is localised on a single P (one with 2 Ge and 1 Mg neighbours). Its energy is taken from the orbital that it empties, in the distorted cell with that orbital filled, since r²SCAN would spread it out, and moves with the valence-band top from r²SCAN to HSE06. In our tests holes that spread this far over their neighbours came out 0.2 to 0.3 eV too deep in a cell of the usual size. It isn't clear whether one of its orbitals shifts with a band edge from r²SCAN to HSE06, which leaves its level (+2/+1) unsettled.", "At a charge of −2, its 4 nearest P (at first 2.54 Å away) move about 0.2 Å inwards. At a charge of +1, with one unpaired electron and 46% of the atoms' spin on two Ge, one P atom nearby moves 2.6 Å, into the empty site, and then has 3 P at 2.24 to 2.35 Å. At a charge of +2, one P atom nearby moves 2.6 Å, into the empty site, and then has 3 P at 2.24 to 2.35 Å. At a charge of +3, with one unpaired electron and 47% of the atoms' spin on one Ge, one P atom nearby moves 2.6 Å, into the empty site, and then has 3 P at 2.25 to 2.33 Å. At a charge of +4, one P atom nearby moves 2.6 Å, into the empty site, and then has 3 P at 2.24 to 2.35 Å. At a charge of −1 the defect has the localised hole. 48% of its orbital is on one P, with 15% in all on two more P nearby. The first P's 2 bonds to Ge, of 2.32 Å, lengthen by 0.05 Å, and its bond to Mg, of 2.53 Å, lengthens by 0.01 Å. The P moves 0.28 Å relative to those neighbours.", "These energies put the crystal 4 meV per atom above its competing phases of other formulas, which is within the functional's error, so it is taken as level with them, which narrows the chemical potentials' range or fixes them.", "The following capture's numbers are only for information, and aren't settled, since the carrier is loosely trapped, and in GaN such a one's emission came out 0.8 eV too low. At a charge of −1 the defect can capture an electron from the conduction-band bottom, which frees 1.14 eV. The atoms then move, by 2.5 amu^½ Å in mass-weighted distance, and give 0.38 eV to phonons, so the emission peaks at 0.76 eV. Of that relaxation, 0.11 eV is the correction for the cell's size, mostly for the ions' polarisation beyond it. The motion and its forces are only those within the cell. By the forces that set off that motion, the phonons' mean energy is 26 meV, and so the Huang–Rhys factor is 15. That makes the band 0.24 eV wide at half its height in the cold, and 0.35 eV at 300 K. The two states' parabolas cross 0.38 eV up, which is the classical barrier to capture without light. Any error in HSE06's gap passes into these energies.", "At a charge of 0 or above, the vacancy's holes can bond the anions around it in many ways. So further starting structures brought those anions together, or moved one towards the empty site. The most promising new structures, if any, were also relaxed in r²SCAN, and count where it finds them clearly lower. A still lower one isn't ruled out. That near the valence-band top, and at so high a charge, (+4/+3) and (+3/+2) may not lie in the gap at all, given the error of the correction for the cell's size.", "The closed shell at a charge of 0 came out unstable beside a stable open one, from whose structure it wasn't started. So a lower form or spin of it may have been missed, and its energy and levels aren't settled. That charge may be the lowest in mid-gap, so the energy there isn't settled. With the Fermi level at the valence-band top, Ge on Mg's site and a distant vacancy of Ge together cost 1.4 eV less, so there this vacancy may turn into such a pair.", "These numbers aren't settled, and are only for information. The charges that came out stable are +4, +3, +2, +1, −1 and −2. With the Fermi level at the valence-band top, the formation energy came out at 2.33 eV at a charge of +1 and 3.08 eV at 0. Counted from the valence-band top, the runs put the level (+2/+1) at 0.56 eV and the level (+1/−1) at 0.60 eV. In mid-gap the formation energy came out at 2.39 eV.", "The size correction reaches 1.6 eV, so the energy at a charge of +4 is less sure. The level (+4/+3) lies inside r²SCAN's own valence band, and would leave the gap if it moved with that edge to HSE06's. The level (+3/+2) lies inside r²SCAN's own valence band, and would leave the gap if it moved with that edge to HSE06's. The charge +3 is stable by only 0.03 eV, which is within this method's error, so it may not be stable at all. Its structure at a charge of 0 isn't described here, and may differ by bonds that are broken or made. At a charge of +1, +2, +3 and +4 it has in effect become P on Mg's site beside a vacancy of P. No barrier to that change was calculated, so a plain vacancy may persist, with other levels. Only the nearest neighbours are listed, so longer bonds may be left out."]}, "run_times": {"this_property": ["Our DFT code, r²SCAN single point (8 atoms, 75 k-points): 6 s on 4 vCPUs (AMD EPYC).", "Our DFT code, HSE06 single point with band energies (8 atoms, 75 k-points, bands at 2 k-points): 31 s on 16 vCPUs (AMD EPYC).", "Our DFT code, r²SCAN single point with band energies (8 atoms, 5×5×5 k-mesh, bands at 4 k-points): 6 s on 4 vCPUs (AMD EPYC).", "Our DFT code, r²SCAN DFPT Γ-point phonons, permittivity and Born charges with their ground state (8 atoms, 5×5×5 k-mesh, further k-points of its own for the field's response): 55 s on 4 vCPUs (AMD EPYC 9R45).", "pydefect, finite-size charge corrections, 44 runs: 2 to 3 s each on 4 vCPUs, summing to 94 s.", "Its runs, timed or not, include those on the perfect crystal, and any on an element, but not those behind its hull of competing phases."]}}